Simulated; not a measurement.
{"formula": "Sr3Cu2O4F2", "space_group": "I4/mmm", "property": "magnetic ground state among collinear orders", "method": {"name": "r²SCAN+U (U = 3 eV on Cu)", "program": "dft", "known_error": "It can choose the wrong order, or give one to a crystal that really has none, and on three antiferromagnets of divalent Cu in our tests, r²SCAN with a U made the strongest coupling 1.3 to 1.9 times the measured one. Its competing phases and elements may have used one too. Put on one zero, their energies agreed within 0.13 meV per atom in nine of ten, but about one magnetic run in fifty ended in another state."}, "notes": ["The moments are spins alone, and a site's is that within a sphere whose radius is about 0.4 of its atom's shortest bond.", "In our tests on ten oxides and oxychlorides of divalent Cu, the gap in r²SCAN with a U missed measured ones by 0.4 eV on average, and was from 1.0 too narrow to 0.4 too wide."], "caution": "Some of these results are doubtful; see the notes after them.", "structure": {"cell": {"a": 3.884, "c": 20.152}, "sites": [["Sr", "2a", 0, 0, 0], ["Sr", "4e", 0, 0, 0.1686], ["Cu", "4e", 0, 0, 0.4152], ["O", "8g", 0, 0.5, 0.0863], ["F", "4e", 0, 0, 0.2912]], "relaxed_in": "r²SCAN+U (U = 3 eV on Cu)", "starting_structure": "a calculated one from the Open Quantum Materials Database"}, "values": {"magnetic_order": "antiferromagnetic", "kind_of_order_is_decided_in_this_method": true, "net_moment_μB_per_formula_unit": 0.0, "site_moments_μB": {"Cu": [0.56, -0.56]}, "list_of_orders": [{"order": "the ground state's order (spins opposed in all of the Cu–Cu pairs at 3.40 Å, all at 3.88 Å and half at 7.23 Å)", "energy_meV_per_magnetic_atom": -163}, {"order": "spins opposed in none of the Cu–Cu pairs at 3.40 Å, all at 3.88 Å and half at 7.23 Å", "energy_meV_per_magnetic_atom": -161}, {"order": "spins opposed in all of the Cu–Cu pairs at 3.40 Å, half at 3.88 Å and half at 7.23 Å", "energy_meV_per_magnetic_atom": -56}, {"order": "spins opposed in none of the Cu–Cu pairs at 3.40 Å, half at 3.88 Å and half at 7.23 Å", "energy_meV_per_magnetic_atom": -55}, {"order": "parallel spins (0.3 μB on Cu)", "energy_meV_per_magnetic_atom": 0}]}, "ground_state": {"method": "r²SCAN+U", "program": "dft", "energy_above_hull_meV_per_atom": 30}, "notes_on_the_results": {"notes": ["By their coarse meshes of k-points, the list's energies can be several meV off.", "Spins are opposed in all of the Cu–Cu pairs at 3.42 Å and in all at 3.88 Å. The pairs that O bridges at over 140° are Cu–O–Cu at 3.88 Å (178°), all opposed.", "This is the lowest state found from nine collinear starts. The list's distances and energies, per Cu, are from rougher runs with fewer k-points, on the structure relaxed from parallel spins. With the two compared states relaxed and with the full k-points, this state lies 165 meV per Cu below parallel spins. The list leaves out further states, from 0.0 up. In the list, the state at 0 is a metal.", "The electrons with a U may settle in several states, and this is the lowest that a search found in this cell."]}}